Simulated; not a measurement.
{"material": "perovskite SrTiO₃ with 1 Sc for Ti and 1 F for O in 4 formula units, in the lowest arrangement found, stress-free", "wanted": "its permittivity, soft modes and gap, as a capacitor's dielectric", "series": ["perovskite SrTiO₃ with n times 1 Sc for Ti and 1 F for O, in the lowest arrangement found, stress-free: the share changes", "perovskite SrTiO₃ with 1 M for Ti and 1 F for O in 4 formula units, in the lowest arrangement found, stress-free: M changes", "perovskite SrTiO₃ with 1 Sc for Ti in 4 formula units, made neutral, in the lowest arrangement found, stress-free: what makes it neutral changes"], "method": "Plane-wave PAW DFT in VASP 6.6.1 (a patched build, r10), at 0 K and without spin, in a neutral periodic cell, Sr₄Ti₃ScO₁₁F. It has a cutoff of 600 eV, mostly the GW potentials, a correction for Pulay stress, and 16 k-points, moved a quarter of a step off Γ. The learned potential PET-MAD relaxed all 4 distinct arrangements of the added and missing atoms. It then searched for distortions from 37 shaken starts, and PBEsol relaxed its lowest 2 minima and went on from the lowest. Each functional relaxed the atoms and the lattice itself, and went on downhill wherever a vibration at Γ was unstable, alone or with a strain, whose stiffness was taken from the learned potential. So only distortions with this cell's period were tried. PBEsol then relaxed the cell again from forms in which some or all of its oppositely polarised chains of octahedra were made parallel. None ended in another form of this phase that was clearly lower. Force constants are by central differences: along all 57 directions in PBEsol, and along the soft and polar ones (16 in r²SCAN+rVV10 and 19 in the LDA) in the others, with PBEsol's between the rest. Optical permittivities and Born charges are by perturbation theory, which VASP doesn't have for meta-GGAs. So each permittivity that is labelled r²SCAN+rVV10 has that functional's structure and forces, but PBEsol's optical part and Born charges on that structure. For fields of 1 MV/cm, the atoms are relaxed at fixed strain under the field's forces on their zero-field Born charges, with the symmetry that the field leaves. Gaps are on a finer mesh through Γ. A hybrid's is for the r²SCAN+rVV10 structure, as PBEsol's gap there plus the hybrid's change from it on a coarse mesh. The dielectric-dependent hybrid is PBE0 with its share of exact exchange set to 1 over PBEsol's mean optical permittivity there.", "definitions": "Permittivities are relative and at fixed strain, for one domain with classical ions at 0 K, and have no part from moving walls, hopping defects or carriers. a, b and c are the conventional axes of the ideal perovskite structure, as this cell deforms them. Where it shears them, values along a, b and c are along the three perpendicular directions that lie nearest to them. A mean is a third of the trace. A numerical range is for every force constant being 0.1 eV/Å² stiffer or softer, and a permittivity is given as over a value where a direction that carries a dipole is too flat to resolve. The permittivity between two fields is the change in electric displacement over the change in field, each applied to the relaxed cell. An axis's soft mode is the lowest transverse vibration that gives at least a tenth of the ions' permittivity along it, or else the one that gives most. Where several give about a tenth, a slight change in the forces can change which that is. A negative frequency is an imaginary one. A polar distortion is one that allows a polarisation which the ions on their ideal sites wouldn't, and may be only a dopant's off-centring. Shifts are from the nearest ideal sites, less the anions' mean shift. Their polarisation has no part from the electrons, and includes that of the atoms that move around a dopant or vacancy, which isn't ferroelectricity. Space groups hold within 0.012 Å, and coordinations are Hoppe's effective ones. A cell's framework is the bonds of the cations on Ti's sites, up to 1.3 times each one's mean length. The cell counts as its phase while it keeps most of the ideal framework's bonds, gains few others, and keeps roughly its shape, so it may be tilted, distorted, or rebuilt around a dopant.", "known_errors": ["Against measurements, where the first method is judged by marks that were set beforehand. In these checks alone, a cell with any polar distortion counts as having a 1/ε of 0, since none of the measured crystals is ferroelectric.", "1/ε of titanates and KTaO₃ at room temperature, in r²SCAN+rVV10, PBEsol and the LDA: 5 values are off by a mean 46%, 61% and 32%, or with signs −43%, −61% and −12% (mark 20%). That misses. Scored again afterwards, with each polar cell's own permittivity: 5 values are off by a mean 36%, 42% and 32%, or with signs −33%, −41% and −12%.", "1/ε of rutile, titanates and BaZrO₃ under 50 K, in r²SCAN+rVV10, PBEsol and the LDA: 6 values are off by a mean 32%, 49% and 31%, or with signs −27%, −49% and −2.7% (mark 20%). That misses.", "1/ε between undoped oxides or their axes, in r²SCAN+rVV10, PBEsol and the LDA: 20 changes are off by 23%, 24% and 26% of their mean size (mark 50%); the sign is right in 20, 20 and 20 of 20 (mark 80%). That passes. Scored again afterwards, with each polar cell's own permittivity: 20 changes are off by 24%, 26% and 26% of their mean size; the sign is right in 20, 19 and 20 of 20.", "1/ε with doping or alloying, in rutile, perovskites and MgO, where Al in rutile has only a sign, in r²SCAN+rVV10, PBEsol and the LDA: 7 changes are off by 132%, 122% and 136% of their mean size (mark 50%); the sign is right in 8, 5 and 7 of 10 (mark 80%). That misses. Scored again afterwards, with each polar cell's own permittivity: 7 changes are off by 62%, 72% and 63% of their mean size; the sign is right in 8, 6 and 7 of 10.", "Whether a crystal, alloy or strained film is ferroelectric when cold, in r²SCAN+rVV10, PBEsol and the LDA: it's right in 17, 15 and 17 of 19 (mark 80%). That passes.", "SrTiO₃'s permittivity between ±1 MV/cm at room temperature, from a fit that is probably extrapolated, and which of two directions in rutile a field lowers more, in r²SCAN+rVV10, PBEsol and the LDA: 1 value is off by 39%, 54% and 17%, or with signs 39%, 54% and 17% (mark 30%); the sign is right in 1, 1 and 1 of 1 (mark 100%). That misses.", "Undoped oxides' soft modes at room temperature, in r²SCAN+rVV10, PBEsol and the LDA: 11 values are off by a mean 17%, 27% and 15%, or with signs −14%, −27% and −9% (mark 15%). That misses.", "Undoped oxides' lattice constants at room temperature, in r²SCAN+rVV10, PBEsol and the LDA: 12 values are off by a mean 0.2%, 0.3% and 1.2%, or with signs −0.2%, −0.3% and −1.2% (mark 0.5%). That passes.", "Undoped oxides' optical permittivity, which for the first method is PBEsol's on its structure, in r²SCAN+rVV10, PBEsol and the LDA: 7 values are off by a mean 15%, 16% and 15%, or with signs 15%, 16% and 15% (mark 10%). That misses.", "Undoped oxides' gaps, mostly optical ones, in HSE06, the dielectric-dependent hybrid, r²SCAN+rVV10, PBEsol and the LDA: 18 values are off by a mean 8%, 6%, 29%, 42% and 40%, or with signs −2.6%, 3.0%, −29%, −42% and −40% (mark 10%); 11 changes are off by 38%, 20%, 38%, 48% and 43% of their mean size (mark 50%); the sign is right in 10, 11, 10, 9 and 10 of 11 (mark 80%). That passes.", "Undoped SrTiO₃ is slightly ferroelectric here in r²SCAN+rVV10 and PBEsol, but not in the LDA, so a change that undoes this can raise its permittivity. The real crystal isn't polar even when cold, because of its ions' quantum motion, which is left out here.", "A ferroelectric cell's permittivity is that of one frozen domain. So a dopant or strain that makes it more polar can lower it here, and yet raise it at room temperature, by bringing the Curie point nearer. No such permittivity has a check against measurements.", "A finer k-mesh moved a soft mode's force constant by up to 0.1 eV/Å² in rutile, anatase and SrTiO₃, which is about 3% of a permittivity of 100, and 30% of one of 1,000. Equivalent axes can differ by as much. Four cases were repeated whole on finer meshes, which moved their gaps by under 1%.", "In the first 63 repeats in Quantum ESPRESSO, with other potentials, PBEsol's 1/ε differed by a median 3%. Soft crystals differed more: KTaO₃'s permittivity was about 330 here and 2,500 there, and BaO's 109 and 75.", "A doped cell is one arrangement, and not an average over them. So the arrangement, and the cell's shape, can decide the sign of a change, and of a trend with the share.", "The learned potential slightly favours polar forms. Of the first 135 cells that were searched again from another seed, two ended lower, by 1 and 4 meV per formula unit. "], "doubts": ["Some of these results are doubtful; see the notes after them."], "static_permittivity_along_a_b_c": {"r²SCAN+rVV10": [132, 93.1, 85.3], "PBEsol": [150, 69.9, 75.1], "LDA": [106, 124, 790]}, "mean_static_permittivity": {"r²SCAN+rVV10": 103, "PBEsol": 98.5, "LDA": 339}, "principal_static_permittivities": {"r²SCAN+rVV10": [82.4, 95.5, 133], "PBEsol": [68.2, 75.6, 152], "LDA": [106, 124, 790]}, "optical_permittivity_along_a_b_c": {"PBEsol on the r²SCAN+rVV10 structure": [5.52, 5.05, 5.45], "PBEsol": [5.5, 5.0, 5.43], "LDA": [5.57, 5.12, 5.57]}, "along a (the most polarisable axis in PBEsol)": {"static_permittivity's_numerical_range": {"r²SCAN+rVV10": [123, 148], "PBEsol": [135, "no upper bound"], "LDA": [101, 113]}, "permittivity_between_fields_of_±1_MV_per_cm": {"r²SCAN+rVV10": 101, "PBEsol": 109, "LDA": 92.6}, "polarisation_gained_in_each_field_uC_per_cm2": {"r²SCAN+rVV10": [8.27, 9.4], "PBEsol": [9.44, 9.75], "LDA": [7.63, 8.59]}, "energy_stored_in_each_field_J_per_cm3": {"r²SCAN+rVV10": [3.62, 4.13], "PBEsol": [4.08, 4.23], "LDA": [3.54, 4.03]}}, "soft_mode_along_a_b_c_per_cm": {"r²SCAN+rVV10": [98, 98, 128], "PBEsol": [95, 103, 136], "LDA": [112, 89, 31]}, "its_share_of_the_ions'_permittivity": {"r²SCAN+rVV10": [0.11, 0.41, 0.46], "PBEsol": [0.46, 0.23, 0.48], "LDA": [0.5, 0.22, 0.7]}, "the_cell's_lowest_and_highest_optical_vibration_per_cm": {"PBEsol": [33, 802]}, "gap_eV": {"r²SCAN+rVV10": 2.36, "PBEsol": 2.05, "LDA": 1.94, "HSE06": 3.49, "dielectric-dependent hybrid": 3.66}, "dielectric-dependent_hybrid's_share_of_exact_exchange": 0.187, "space_group": {"r²SCAN+rVV10": "P1, with a polar distortion", "PBEsol": "P1, with a polar distortion", "LDA": "Pm, with a polar distortion"}, "a_b_c_A": {"r²SCAN+rVV10": [3.899, 3.949, 3.968], "PBEsol": [3.89, 3.947, 3.962], "LDA": [3.855, 3.897, 3.926]}, "angles_deg": {"r²SCAN+rVV10": [89.9, 90.0, 90.1], "PBEsol": [89.9, 90.0, 90.1], "LDA": [90.0, 90.0, 90.1]}, "volume_per_formula_unit_A3": {"r²SCAN+rVV10": 61.11, "PBEsol": 60.85, "LDA": 58.98}, "mean_polar_shift_of_Ti_along_a_b_c_A": {"r²SCAN+rVV10": [0.02, -0.019, -0.043], "PBEsol": [0.018, -0.008, -0.049], "LDA": [0.021, -0.027, 0.0]}, "polarisation_of_the_ions'_shifts_by_formal_charges_uC_per_cm2": {"r²SCAN+rVV10": 4.6, "PBEsol": 5.5, "LDA": 1.1}, "mean_angle_at_the_anions_that_join_octahedra_deg": {"r²SCAN+rVV10": 167.9, "PBEsol": 166.8, "LDA": 166.7}, "what_explains_them_in_r²SCAN+rVV10": {"by_element": {"Sr": {"mean_bond_A": 2.721, "shortest_bond_A": 2.541, "coordination": 10.6, "largest_shift_A": 0.13, "mean_PBEsol_born_charge_along_a_b_c_e": [2.45, 2.59, 2.55]}, "Ti": {"mean_bond_A": 1.944, "shortest_bond_A": 1.814, "coordination": 5.7, "largest_shift_A": 0.15, "mean_PBEsol_born_charge_along_a_b_c_e": [6.74, 5.93, 6.41]}, "Sc": {"mean_bond_A": 2.061, "shortest_bond_A": 2.013, "coordination": 6.0, "largest_shift_A": 0.08, "mean_PBEsol_born_charge_along_a_b_c_e": [5.08, 3.92, 5.39]}, "O": {"largest_shift_A": 0.47, "mean_PBEsol_born_charge_along_a_b_c_e": [-3.08, -2.71, -3.04]}, "F": {"largest_shift_A": 0.43, "mean_PBEsol_born_charge_along_a_b_c_e": [-1.2, -2.28, -1.45]}}, "framework's_bonds": {"ideal": 24, "lost": 0, "new": 0}, "valence_edge": {"over_the_mean_potential_at_the_oxygen_cores_eV": 122.16, "elements'_shares": {"O": 0.97}}, "conduction_edge": {"over_the_mean_potential_at_the_oxygen_cores_eV": 124.52, "elements'_shares": {"Ti": 0.93}}}, "changes": {"from": "perovskite SrTiO₃, stress-free", "1000 over the mean static permittivity": {"r²SCAN+rVV10": 8.2, "PBEsol": 7.1, "LDA": 1.4, "methods_agree_on_the_sign": "yes"}, "the permittivity between fields of ±1 MV/cm along the most polarisable axis": {"r²SCAN+rVV10": -138.0, "PBEsol": -158.0, "LDA": -102.4, "methods_agree_on_the_sign": "yes"}, "the gap, in eV": {"r²SCAN+rVV10": -0.02, "PBEsol": -0.07, "LDA": -0.04, "HSE06": 0.0, "dielectric-dependent hybrid": 0.24, "methods_agree_on_the_sign": "no"}}, "r²SCAN+rVV10_structure": {"cell_A": [[3.897, 3.947, 0.002], [3.901, -3.951, -0.004], [0.001, -0.006, -7.936]], "fractional_positions": {"Sr": "0.0003 0.9967 0.5087; 0.0028 0.9959 0.9929; 0.5000 0.5043 0.5149; 0.4998 0.5012 0.9874", "Ti": "0.0032 0.4953 0.7495; 0.5064 0.9966 0.7562; 0.4881 0.0222 0.2566", "Sc": "0.0103 0.4907 0.2499", "O": "0.9871 0.5071 0.5071; 0.9932 0.5049 0.9913; 0.2344 0.2401 0.7474; 0.5054 0.9967 0.4978; 0.3146 0.2969 0.2515; 0.4997 0.9986 0.9974; 0.2610 0.7401 0.7479; 0.2174 0.8035 0.2490; 0.7300 0.2663 0.7496; 0.7573 0.7680 0.7508; 0.7968 0.1796 0.2471", "F": "0.6922 0.6954 0.2472"}}, "notes_on_the_results": {"doubts": ["In PBEsol a vibration that carries a dipole is so soft that the static permittivity along a (the most polarisable axis in PBEsol) is uncertain by more than 20%.", "The functionals differ more than twofold on the polarisation of its ions' shifts, so their static permittivities are for different states.", "In r²SCAN+rVV10, PBEsol and the LDA the cell is polar, so its permittivity may be a frozen ferroelectric's, and far from that at room temperature."]}, "run_times": ["a search with the learned potential PET-MAD (20 atoms): 158 s on 16 vCPUs (AMD EPYC).", "PBEsol relaxation in VASP, 5 runs (20 atoms): 148 to 727 s each on 16 vCPUs (AMD EPYC, Intel Xeon).", "PBEsol forces on displaced atoms in VASP, 7 runs (20 atoms): 648 to 1,286 s each on 16 vCPUs (AMD EPYC, Intel Xeon).", "r²SCAN+rVV10 relaxation in VASP (20 atoms): 1,134 s on 16 vCPUs (AMD EPYC).", "PBEsol permittivity and Born charges by perturbation theory in VASP, 2 runs (20 atoms): 555 to 772 s each on 16 vCPUs (AMD EPYC, Intel Xeon).", "r²SCAN+rVV10 forces on displaced atoms in VASP, 7 runs (20 atoms): 547 to 897 s each on 16 vCPUs (AMD EPYC, Intel Xeon).", "r²SCAN+rVV10 relaxation under constant forces in VASP, 2 runs (20 atoms): 1,013 to 1,085 s each on 16 vCPUs (AMD EPYC, Intel Xeon).", "PBEsol relaxation under constant forces in VASP, 2 runs (20 atoms): 319 to 339 s each on 16 vCPUs (AMD EPYC, Intel Xeon).", "LDA relaxation in VASP (20 atoms): 493 s on 16 vCPUs (AMD EPYC).", "LDA forces on displaced atoms in VASP, 3 runs (20 atoms): 333 to 570 s each on 16 vCPUs (AMD EPYC, Intel Xeon).", "LDA permittivity and Born charges by perturbation theory in VASP (20 atoms): 560 s on 16 vCPUs (AMD EPYC).", "LDA relaxation under constant forces in VASP, 2 runs (20 atoms): 133 to 173 s each on 16 vCPUs (AMD EPYC, Intel Xeon).", "r²SCAN+rVV10 levels on a fine mesh in VASP (20 atoms): 383 s on 16 vCPUs (AMD EPYC).", "PBEsol levels on a fine mesh in VASP, 2 runs (20 atoms): 147 to 200 s each on 16 vCPUs (AMD EPYC, Intel Xeon).", "LDA levels on a fine mesh in VASP (20 atoms): 214 s on 16 vCPUs (AMD EPYC).", "HSE06 single point in VASP (20 atoms): 408 s on 32 vCPUs (AMD EPYC).", "dielectric-dependent hybrid single point in VASP (20 atoms): 442 s on 32 vCPUs (AMD EPYC)."]}